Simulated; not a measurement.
{"formula": "K2NaAlP2", "space_group": "Ibam", "property": "electric field gradients and quadrupole couplings", "method": {"name": "r²SCAN+rVV10", "program": "dft", "known_error": "In our tests on 74 crystals, 83 quadrupole couplings of various elements lay typically 10% from the measured ones, and within 25% four times in five, though small ones can be far off."}, "notes": ["The gradients are for atoms at rest. Vzz is the tensor's principal value of largest size. A coupling is the size of eQVzz/h, for the isotope's tabulated quadrupole moment Q (Stone, IAEA, INDC(NDS)-0833, 2021).", "The remaining notes are on the crystal's structure and ground state.", "The gap in r²SCAN+rVV10 is typically 20 to 30% too narrow, by our tests."], "structure": {"cell": {"a": 6.558, "b": 14.485, "c": 6.253}, "sites": [["K", "8j", 0.2361, 0.1764, 0], ["Na", "4a", 0, 0, 0.25], ["Al", "4b", 0.5, 0, 0.25], ["P", "8j", 0.1989, 0.4079, 0]], "relaxed_in": "r²SCAN+rVV10", "starting_structure": "a calculated one from the Materials Project"}, "values": {"sites": {"K": {"Vzz_1e21_V_per_m2": -1.49, "asymmetry": 0.47, "isotope": "39K", "quadrupole_coupling_size_MHz": 2.18, "highest_NQR_line_MHz": 1.13}, "Na": {"Vzz_1e21_V_per_m2": 1.2, "asymmetry": 0.78, "isotope": "23Na", "quadrupole_coupling_size_MHz": 3.02, "highest_NQR_line_MHz": 1.66}, "Al": {"Vzz_1e21_V_per_m2": -0.094, "asymmetry": 0.57, "Vzz_axis": "along c", "isotope": "27Al", "quadrupole_coupling_size_MHz": 0.332, "highest_NQR_line_MHz": 0.094}, "P": {"Vzz_1e21_V_per_m2": -2.95, "asymmetry": 0.0}}}, "ground_state": {"method": "r²SCAN+rVV10", "program": "dft", "energy_above_hull_meV_per_atom": 0, "magnetic_order": "none"}, "notes_on_the_results": {"notes": ["By Löwdin's projections, Al's p orbital along the axis of Vzz holds 0.58 electrons, and the two across it 0.67 each on average. These counts move charge from anions to cations, so they compare only between sites with like neighbours, and to about 0.03 electron. In our tests an imbalance of under 0.2 electron followed the gradient poorly."]}, "run_times": {"this_property": ["r²SCAN+rVV10 single point with electric field gradients (12 atoms, 128 k-points): 14 s on 4 vCPUs (AMD EPYC).", "r²SCAN+rVV10 single point (12 atoms, 128 k-points): 16 s on 4 vCPUs (AMD EPYC).", "Together these used 2.0 vCPU-minutes."]}}